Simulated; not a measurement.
{"formula": "Rb2CeS2Cl2", "space_group": "I4/mmm", "property": "refractive index and optical absorption", "method": {"name": "r²SCAN+rVV10 by independent particles, moved to HSE06's gap, without excitons, local fields, phonons or spin–orbit coupling", "program": "dft", "known_error": "In our tests on 54 crystals with direct gaps over 1.2 eV, it missed the refractive index measured below the gap by 3% on average, while Abbe numbers were about a quarter too high, and absorption near the edge was often only half the measured."}, "notes": ["The onsets share the error of HSE06's gap. In our three tests on gaps that end in an empty f level, HSE06 without spin–orbit coupling lay 0 to 1.1 eV above the measured optical gap.", "Coordinates of k are in the reciprocal axes of the conventional cell."], "caution": "Some of these results are doubtful; see the notes after them.", "values": {"refractive_index_at_long_wavelengths": 2.11, "electronic_permittivity": 4.43, "refractive_index_at_589_nm": 2.1, "refractive_index_at_589_nm_by_polarisation": {"across c": 2.22, "along c": 1.87}, "birefringence_at_long_wavelengths": 0.45, "birefringence_at_589_nm": 0.344, "abbe_number": null, "onset_of_direct_absorption_at_1_per_μm_eV": 1.57, "onset_above_band_gap_eV": 0.12, "onset_of_direct_absorption_at_10_per_μm_eV": 2.76, "direct_absorption_at_589_nm_per_μm": 5.4, "efficiency_of_an_ideal_solar_cell_0.5_μm_thick_by_direct_absorption_percent": 28.9}, "structure": {"cell": {"a": 5.284, "c": 16.506}, "sites": [["Rb", "4e", 0, 0, 0.3629], ["Ce", "2a", 0, 0, 0], ["S", "4c", 0, 0.5, 0], ["Cl", "4e", 0, 0, 0.1663]], "relaxed_in": "r²SCAN+rVV10", "starting_structure": "a calculated one from the Alexandria database"}, "ground_state": {"method": "r²SCAN+rVV10", "program": "dft", "energy_above_hull_meV_per_atom": 103, "magnetic_order": "none"}, "notes_on_the_results": {"notes": ["Every transition is moved up by 0.74 eV, which makes the least direct gap 1.45 eV, as in HSE06. That is also its band gap.", "The transition across r²SCAN+rVV10's least direct gap, at the zone-boundary point k = (0.5, 0.5, 0), is forbidden or nearly so: its Kane energy 2|p|²/m is under 0.01 eV. No transition at that point up to 3.0 eV higher has a mean Kane energy of 1 eV.", "Some polarisation reaches 1 per μm at 1.56 eV, and at 2.72 eV all of them do, a spread of 1.16 eV. By axis, it is first reached at 1.56 eV across c and 2.72 eV along c.", "Up to 8 eV, the mean ε₂, smoothed by 0.1 eV, has 5 peaks, of which the lowest in energy and the most prominent are 2.0 at 1.7 eV, 4.2 at 2.9 eV, 4.0 at 3.4 eV and 3.5 at 5.4 eV.", "Light of 589 nm lies above the direct gap, so the index there is the real part of a complex one, which we haven't tested and which can change fast with the wavelength. The mean index rises by 0.2723 from 656 to 486 nm, for an Abbe number of 4.1, which doesn't count, since the crystal absorbs at or near those wavelengths.", "Sunlight (AM1.5G) offers 30.8 mA/cm² above the band gap of 1.45 eV, of which a film 500 nm thick on a mirror, with no reflection at its front, absorbs 27.3. With only the radiative loss of a perfect absorber with that gap, a film's efficiency would be 28.9%. That is as uncertain as the absorption near the edge.", "The shift exceeds the gap that it corrects, so the strength of the absorption near the edge is uncertain. r²SCAN+rVV10 misplaces the f levels of Ce, so the transitions from or to them are unreliable.", "Spin–orbit coupling, which is left out, narrows the least direct gap by 0.17 eV, and may move the onsets by as much. The absorption at 589 nm could then be much stronger.", "The remaining notes are on the crystal's structure and ground state.", "At its size, the gap in r²SCAN+rVV10 is typically 20 to 40% too narrow, by our tests, and can be under half the real one."]}, "run_times": {"this_property": ["HSE06 single point with band energies (7 atoms, 75 k-points, bands at 4 k-points): 91 s on 16 vCPUs (Intel Xeon).", "r²SCAN+rVV10 single point with independent-particle optics (7 atoms, 147 k-points, 81 bands, k·p interpolation between the k-points): 38 s on 4 vCPUs (Intel Xeon).", "r²SCAN+rVV10 single point with independent-particle optics (7 atoms, 147 k-points, 1 k-point for the optics, 25 empty bands): 32 s on 4 vCPUs (Intel Xeon).", "Together these used 29 vCPU-minutes."]}}